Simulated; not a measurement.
{"formula": "Ba2Mg3F10", "space_group": "C2/m", "property": "point defect", "of": {"defect": "Li on Mg's site", "site": ["Mg", "4i", 0.3227, 0, 0.984]}, "method": {"name": "HSE06 supercell at one k-point, with the atoms held where r²SCAN left them after a search in PBEsol, and corrected for its size", "program": "VASP 6.6.1, with our DFT code for the band gap and the permittivities, and pydefect 0.10.1 for the correction", "known_error": "Only two deep acceptors' levels were checked, which were 0.06 and 0.13 eV deeper than measured; it binds localised holes less deeply than our study in r²SCAN, by up to 2 eV in the widest gaps."}, "notes": ["Only the nearest neighbours are listed, so longer bonds may be left out.", "The remaining notes are on the crystal's structure and ground state.", "The gap of a halide in r²SCAN is typically 25 to 35% too narrow, by our tests."], "caution": "Some of these results are doubtful; see the notes after them.", "structure": {"cell": {"a": 18.487, "b": 5.931, "c": 7.783, "beta": 112}, "sites": [["Ba", "4i", 0.1143, 0, 0.7203], ["Ba", "4i", 0.2172, 0, 0.3154], ["Mg", "4g", 0, 0.2465, 0], ["Mg", "4i", 0.3227, 0, 0.984], ["Mg", "4i", 0.4262, 0, 0.5456], ["F", "4e", 0.25, 0.25, 0], ["F", "4h", 0, 0.2805, 0.5], ["F", "4i", 0.0168, 0, 0.1801], ["F", "4i", 0.2634, 0, 0.7195], ["F", "4i", 0.3664, 0, 0.2566], ["F", "4i", 0.4781, 0, 0.8179], ["F", "8j", 0.1107, 0.2473, 0.0263], ["F", "8j", 0.148, 0.262, 0.4736]], "relaxed_in": "r²SCAN", "starting_structure": "a calculated one from the Materials Project"}, "values": {"host_band_gap_eV": 9.49, "stable_charges": [0, -1], "further_charges_may_be_stable": true, "transition_levels": [{"charges": "0/-1", "above_valence_band_eV": 1.36, "below_conduction_band_eV": 8.13}]}, "ground_state": {"method": "r²SCAN", "program": "our DFT code", "energy_above_hull_meV_per_atom": 0, "magnetic_order": "none"}, "notes_on_the_results": {"notes": ["Charges from +1 to −1 were calculated, in a supercell of 60 atoms whose images lie 9.7 Å apart. There, at one mean-value k-point, away from Γ, VASP relaxed 14 defect structures with PBEsol, and then, with r²SCAN, the best at each charge that the defect held. A relaxation stops, often at its first step in the second functional, once it is predicted to gain under 4 meV more in the first or 8 meV in the second, and that gain is counted. One that runs out of steps may have up to 50 meV left. The size correction (after Kumagai and Oba) uses a static permittivity of 8.7 to 11.4 by axis. Of three sites it is on the one that is lowest at a charge of −1, by 0.08 and 0.17 eV in PBEsol. Its other charges were started only there, and on another site its levels may differ.", "VASP then ran HSE06 on two of the defect's structures and on the perfect cell, with the atoms held. Those are the states that were stable in r²SCAN or might become so, and the hybrid hasn't tested any other charge. The valence-band top is the perfect cell's highest level, moved by r²SCAN's step from its k-point to the true top, and the gap of 9.5 eV is HSE06's by our DFT code.", "As the Fermi level rises through the gap, the defect's charge goes from 0 to −1. (0/−1) lies 1.36 eV above the valence-band top and 8.13 eV below the conduction-band bottom. No positive state was found to be stable in the gap (but no starting structure put a second hole into the first one's distortion).", "Counting from the valence-band top, the study from r²SCAN's energies, in the same gap, has (0/−1) at 2.76 eV. That study's energy at a charge of 0 isn't plain r²SCAN's, whose self-interaction tends to spread a carrier. The trapped hole's energy is taken from its orbital, as calculated in the same structure without that carrier.", "At a charge of −1, it has 6 F at 1.96 to 2.16 Å, where Mg had 6 F at 1.94 to 2.04 Å. At a charge of 0, with one unpaired electron and 97% of the atoms' spin on two F, it has 6 F at 1.91 to 2.18 Å, where Mg had 6 F at 1.94 to 2.04 Å.", "With self-interaction taken out, the study in r²SCAN traps a hole 2.76 eV from the valence-band top, at a charge of 0. Methods can differ by half an eV or more on such a carrier, even on one structure.", "HSE06 often makes so wide a gap too narrow, by a few tenths of an eV or, in the widest, by over 2 eV, so levels may lie further from one edge or both than is given, and one just inside the true gap may be missed."]}, "run_times": {"this_property": ["Our DFT code, r²SCAN single point (30 atoms, 24 k-points): 8 s on 16 vCPUs (Intel Xeon).", "Our DFT code, HSE06 single point with band energies (30 atoms, 16 k-points, bands at 1 k-point): 2.1 min on 16 vCPUs (AMD EPYC).", "Our DFT code, r²SCAN single point with band energies (30 atoms, 48 k-points, bands at 4 k-points): 13 s on 16 vCPUs (AMD EPYC).", "Our DFT code, r²SCAN DFPT Γ-point phonons, permittivity and Born charges with their ground state (30 atoms, 24 k-points, further k-points of its own for the field's response): 5 s on one H100 GPU.", "pydefect, finite-size charge corrections, 23 runs: 2 to 3 s each on 4 vCPUs, summing to 56 s.", "Its runs, timed or not, include those on the perfect crystal, and the semilocal search for the defect's structures."]}}